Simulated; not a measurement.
{"formula": "Ta2PdSe5", "space_group": "Cmcm", "property": "one free layer's structure and bands, and the energy to peel it off the crystal", "method": {"name": "r²SCAN+rVV10", "program": "dft", "known_error": "In our tests its exfoliation energies lay within the wide scatter of measurements for three crystals and 35% under the one measurement for a fourth, and of gapless layers only graphene has been compared, whose work function it put 0.3 eV too low."}, "notes": ["The layer's values leave out spin–orbit coupling.", "The shortest contact between the crystal's layers is Se–Se.", "The layer was relaxed with about 14 Å of vacuum between its images, keeping its symmetry, and wasn't tested for distortions or unstable vibrations. Its cell is converged to about 0.3% by its stress, with any steps made between relaxations in fixed cells.", "The space group and the ground state are the bulk crystal's, as are the sizes of the errors in the later notes, though their warnings about the method hold for the layer too."], "caution": "The crystal's structure or ground state is in some doubt; see the notes after the results.", "structure": {"free_layer": {"layer_group_in_its_standard_setting": "pmmn", "cell": {"a": 3.561, "b": 15.815, "gamma": 90.0}, "columns": ["element", "x", "y", "height_Å"], "atoms": [["Pd", 0.75, 0.25, -0.93], ["Pd", 0.25, 0.75, 0.93], ["Ta", 0.25, 0.1098, -0.516], ["Ta", 0.25, 0.3902, -0.516], ["Ta", 0.75, 0.6098, 0.516], ["Ta", 0.75, 0.8902, 0.516], ["Se", 0.75, 0.1214, -2.36], ["Se", 0.75, 0.3786, -2.36], ["Se", 0.25, 0.5543, -1.208], ["Se", 0.25, 0.9457, -1.208], ["Se", 0.75, 0.75, -0.853], ["Se", 0.25, 0.25, 0.853], ["Se", 0.75, 0.0543, 1.208], ["Se", 0.75, 0.4457, 1.208], ["Se", 0.25, 0.6214, 2.36], ["Se", 0.25, 0.8786, 2.36]], "relaxed_in": "r²SCAN+rVV10"}, "bulk_crystal": {"cell": {"a": 3.561, "b": 13.094, "c": 15.815}, "sites": [["Pd", "4c", 0, 0.1798, 0.25], ["Ta", "8f", 0, 0.2895, 0.6103], ["Se", "4c", 0, 0.8165, 0.25], ["Se", "8f", 0, 0.0698, 0.1217], ["Se", "8f", 0, 0.3415, 0.054]], "relaxed_in": "r²SCAN+rVV10", "starting_structure": "a guess, made by putting other elements into another crystal's structure, and relaxing or resizing it with learned potentials"}}, "values": {"exfoliation_energy_meV_per_Å2": 20.6, "exfoliation_energy_meV_per_atom": 73, "layer_band_gap_eV": 0.0, "layer_work_function_eV": 5.16, "layer_magnetic_order": "none", "layer_thickness_between_outermost_nuclei_Å": 4.72, "layer_strain_when_freed_percent": 0.0, "layer_spacing_in_the_crystal_Å": 6.55, "shortest_contact_between_layers_Å": 3.64}, "ground_state": {"method": "r²SCAN+rVV10", "program": "dft", "energy_above_hull_meV_per_atom": 27, "magnetic_order": "none"}, "notes_on_the_results": {"notes": ["The layer's bands touch or nearly do, so in this method any gap is under 0.05 eV.", "The remaining notes are on the crystal's structure and ground state.", "The ground state's bands, in r²SCAN+rVV10, touch or overlap only slightly, and that functional can close a real gap."]}, "run_times": {"this_property": ["r²SCAN+rVV10 single point, 12 runs (16 atoms): from 28 s (64 k-points, cell with vacuum) to 2.1 min (640 k-points) on 16 vCPUs, summing to 16 min.", "r²SCAN+rVV10 relaxation in a fixed cell, 3 runs (16 atoms, 64 k-points, cell with vacuum): from 44 s (6 steps) to 96 s (5 steps) on 16 vCPUs (Intel Xeon), summing to 3.4 min.", "r²SCAN+rVV10 single point with band energies, 2 runs (16 atoms, 64 k-points, cell with vacuum): 63 s (bands at 20 k-points) and 72 s (bands at 74 k-points) on 16 vCPUs (Intel Xeon).", "Together these used 5.8 vCPU-hours."]}}